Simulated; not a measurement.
{"formula": "Na2NiOsO6", "space_group": "P2_1/c", "property": "electric field gradients and quadrupole couplings", "method": {"name": "r²SCAN+U (U = 2.4 eV on Ni)", "program": "our DFT code", "known_error": "These runs use our DFT code's usual PAW data, as the ground state did."}, "notes": ["The gradients are for atoms at rest. Vzz is the tensor's principal value of largest size. A coupling is the size of eQVzz/h, for the isotope's tabulated quadrupole moment Q (Stone, IAEA, INDC(NDS)-0833, 2021). A site's number counts its element's sites in the structure's order.", "Spin–orbit coupling is left out, which can move the gradients at and beside Os. In our tests it moved some heavy elements' by next to nothing, and Bi's in Bi₂Se₃ by over half.", "We haven't compared a gradient at Os with measurement, so the known error doesn't cover it.", "The gradients are those of the magnetic state, whose order, uneven filling of the orbitals or slight distortion can give a site a gradient or an asymmetry that the structure's symmetry forbids. Where it makes a site's atoms differ, the largest is given. An NQR line leaves out the hyperfine field of that order, which would split it.", "The remaining notes are on the crystal's structure and ground state.", "In our tests on oxides of divalent Mn or Ni, the gap in r²SCAN with a U was mostly too narrow, by up to 1.8 eV.", "With spin–orbit coupling a gap in r²SCAN+U is usually too narrow, so it needn't be nearer the real one than the gap without.", "r²SCAN+U can choose the wrong magnetic order, or give one to a crystal that really has none."], "caution": "The crystal's structure or ground state is in some doubt; see the notes after the results.", "structure": {"cell": {"a": 5.304, "b": 5.389, "c": 9.231, "beta": 125.03}, "sites": [["Na", "4e", 0.2405, 0.0409, 0.7493], ["Ni", "2a", 0, 0, 0], ["Os", "2d", 0.5, 0, 0.5], ["O", "4e", 0.1817, 0.1962, 0.4621], ["O", "4e", 0.2671, 0.72, 0.46], ["O", "4e", 0.3385, 0.0163, 0.2621]], "relaxed_in": "r²SCAN+U (U = 2.4 eV on Ni)", "starting_structure": "a calculated one from the Open Quantum Materials Database"}, "values": {"sites": {"Na": {"Vzz_1e21_V_per_m2": -0.59, "asymmetry": 0.64, "isotope": "23Na", "quadrupole_coupling_size_MHz": 1.49, "highest_NQR_line_MHz": 0.795}, "Ni": {"Vzz_1e21_V_per_m2": 0.33, "asymmetry": 0.64, "isotope": "61Ni", "quadrupole_coupling_size_MHz": 1.3, "highest_NQR_line_MHz": 0.69}, "Os": {"Vzz_1e21_V_per_m2": 0.69, "asymmetry": 0.13, "Vzz_axis": "at 23° to its shortest bond (to O)", "isotope": "189Os", "quadrupole_coupling_size_MHz": 14.2, "highest_NQR_line_MHz": 7.14}, "O1": {"Vzz_1e21_V_per_m2": 5.06, "asymmetry": 0.15, "isotope": "17O", "quadrupole_coupling_size_MHz": 3.13, "highest_NQR_line_MHz": 0.935}, "O2": {"Vzz_1e21_V_per_m2": 5.05, "asymmetry": 0.18, "isotope": "17O", "quadrupole_coupling_size_MHz": 3.13, "highest_NQR_line_MHz": 0.932}, "O3": {"Vzz_1e21_V_per_m2": 5.07, "asymmetry": 0.13, "isotope": "17O", "quadrupole_coupling_size_MHz": 3.14, "highest_NQR_line_MHz": 0.939}}}, "ground_state": {"method": "r²SCAN+U", "program": "our DFT code", "energy_above_hull_meV_per_atom": 8, "magnetic_order": "antiferromagnetic"}, "notes_on_the_results": {"notes": ["Among the atoms of Os, Vzz lies along 2 different directions.", "By Löwdin's projections in our DFT code, Os's d orbitals hold 5.40 electrons, and dxy + dx²−y² − (dxz + dyz)/2 − dz² is 0.00, with z along the axis of Vzz. These counts move charge from anions to cations, so they compare only between sites with like neighbours, and to about 0.03 electron. A positive imbalance makes Vzz more positive, but uneven p orbitals, which aren't counted, often outweigh it.", "The gradient at Ni is less sure than the known error says. In our repeats of gradients over 0.3 × 10²¹ V/m² that passed our other checks, our DFT code's and VASP's sizes differed by over a quarter at 17 of 48 sites of Ni, against 4% of the sites of most other elements.", "The remaining notes are on the crystal's structure and ground state.", "The ground state's band edges weren't searched for again with spin–orbit coupling, so its gap with that may be too wide."]}, "run_times": {"this_property": ["Our DFT code, r²SCAN+U single point with electric field gradients (40 atoms, 96 k-points, spin-polarised): 2.0 min on 16 vCPUs (Intel Xeon).", "Our DFT code, r²SCAN+U single point (40 atoms, 96 k-points, spin-polarised): 84 s on 16 vCPUs (Intel Xeon).", "Together these used 55 vCPU-minutes."]}}